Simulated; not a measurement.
{"formula": "Li2ZnNpF8", "space_group": "Cmmm", "property": "relaxed structure and formation energy", "method": {"name": "r²SCAN", "program": "dft", "known_error": "On compounds of Pa to Cm in our tests, with or without rVV10, it missed over 50 measured formation enthalpies by 0.07 to 0.08 eV per atom and 147 volumes by 2.2% on average."}, "notes": ["A learned potential took the relaxation's first steps, and DFT finished it. No distortion of lower symmetry was looked for, except any that an order of spins or orbitals brings, so the crystal may be unstable against one.", "In our tests the cohesive energies of Th to Cm missed by up to 1 eV per atom.", "A label such as F1 counts that element's sites, in the structure's order.", "The formation energy is relative to bcc Li, hcp Zn, α-Np and F₂ molecules.", "A partly filled 5f shell has several states in r²SCAN, and a calculation can end in one that is up to 0.1 eV per atom above the lowest, with another gap and another ranking of the magnetic orders.", "The moments on neptunium are the spins alone, without the orbital moment, which opposes the spin and is usually as large or larger. The real moments on neptunium, and their order, may be quite different, or they may vanish.", "Neptunium has no stable isotope, so this crystal is radioactive.", "r²SCAN can choose the wrong magnetic order, or give one to a crystal that really has none."], "caution": "Some of these results are doubtful; see the notes after them.", "structure": {"cell": {"a": 6.445, "b": 6.701, "c": 6.864}, "sites": [["Li", "4k", 0, 0, 0.1902], ["Zn", "2b", 0.5, 0, 0], ["Np", "2c", 0.5, 0, 0.5], ["F", "4i", 0, 0.2122, 0], ["F", "4j", 0, 0.1858, 0.5], ["F", "8o", 0.2927, 0, 0.2429]], "relaxed_in": "r²SCAN", "before_relaxation": {"source": "a calculated one from the Alexandria database", "space_group": "Cmmm", "cell": {"a": 6.698, "b": 6.778, "c": 6.896}, "sites": [["Li", "4k", 0, 0, 0.1973], ["Zn", "2b", 0.5, 0, 0], ["Np", "2c", 0.5, 0, 0.5], ["F", "4i", 0, 0.2127, 0], ["F", "4j", 0, 0.1896, 0.5], ["F", "8o", 0.2946, 0, 0.2479]]}}, "values": {"formation_energy_eV_per_atom": -3.3, "cohesive_energy_eV_per_atom": 4.63, "band_gap_eV": 1.91, "gap_is_direct": false, "least_direct_gap_eV": 1.93, "density_g_per_cm3": 5.25, "volume_Å3_per_atom": 12.35, "magnetic_order": "ferromagnetic", "kind_of_order_is_decided_in_this_method": false, "net_moment_μB_per_formula_unit": 3.0, "dimensions_of_bonding": 3, "is_polar": false, "nearest_neighbours_Å": {"Li–F": 1.92, "Zn–F": 1.93, "Np–F": 2.11}, "neighbours": {"Li": "6 F (2 at 1.92, 2 at 1.93 and 2 at 2.46 Å) [LiF₆ octahedron, uneven bonds, angles 61 to 102°]", "Zn": "6 F (2 at 1.93 and 4 at 2.14 Å) [ZnF₆ octahedron, uneven bonds, angles 77 to 103°]", "Np": "6 F (2 at 2.11 and 4 at 2.21 Å) [NpF₆ octahedron, angles 74 to 106°]", "F1": "1 Zn at 1.93 Å and 2 Li at 1.93 Å", "F2": "1 Np at 2.11 Å and 2 Li at 2.46 Å", "F3": "1 Li at 1.92 Å, 1 Zn at 2.14 Å and 1 Np at 2.21 Å"}, "shortest_distances_of_other_pairs_Å": {"Li–Li": 2.61, "Zn–Np": 3.43, "Li–Zn": 3.48, "Li–Np": 3.86}}, "notes_on_the_results": {"notes": ["Another state ties with parallel spins, which are shown by convention.", "The lowest orders that were compared lie within 1 meV per magnetic atom of each other, so in this method the crystal would order only below about 10 K, if at all, unless other pairs of spins couple more strongly.", "Through its 6 F, Li shares edges with 2 Li, and corners with 4 Zn and 4 Np. Through its 6 F, Zn shares edges with 2 Np, and corners with 8 Li. Through its 6 F, Np shares edges with 2 Zn, and corners with 8 Li.", "No energy above the hull was calculated in this method.", "The magnetic order is undecided, since the lowest states are too close to rank with confidence.", "The band gap is indirect, from a point near k = (0, 0.7, 0.47) to the zone-boundary point k = (0, 0, 0.5). Both edges of the gap belong to the majority spin. The least direct gap within one spin lies at the zone-boundary point k = (0, 1, 0). r²SCAN puts the filled 5f levels of neptunium too high and the empty ones too low, so the real gap may be much wider than r²SCAN's, as it was by 1.5 to 2 eV in our tests of three dioxides. Here k is in the reciprocal axes of the conventional cell.", "The f electrons can settle in several states here, and a plain start needn't reach the lowest. So after a first relaxation and search of the magnetic orders, the DFT code searched for it, on coarse settings and with no symmetry imposed. The r²SCAN structure and order were then found again, starting from that search's orbitals. A lower state may still exist, as in a larger cell. Each search of the orbitals was also tried with a negligible U, of 10⁻⁶ eV, which can change where it ends. The crystal isn't compared with competing phases, since their orbitals weren't searched in that way. The ground state wasn't run with spin–orbit coupling, since such a run can't be started from chosen orbitals here."]}, "run_times": {"relaxation_and_ground_state": ["The learned potential PET-OMat, first guess at the structure, which DFT may not use (12 atoms): 10 s on 4 vCPUs (Intel Xeon).", "r²SCAN single point, 23 runs: from 6 s (12 atoms, 72 k-points, light settings) to 4.0 min (24 atoms, 128 k-points, spin-polarised) on 4 vCPUs (Intel Xeon), summing to 19 min.", "r²SCAN single point, 4 runs (spin-polarised): from 20 s (48 atoms, 16 k-points, light settings) to 68 s (24 atoms, 128 k-points) on 16 vCPUs (Intel Xeon), summing to 2.8 min.", "r²SCAN single point (24 atoms, 75 k-points, spin-polarised): 69 s on 8 vCPUs (Intel Xeon).", "r²SCAN relaxation, 3 runs (spin-polarised): from 18 s to 43 s (both of those: 24 atoms, 32 k-points, 2 steps) on 16 vCPUs (Intel Xeon), summing to 90 s.", "r²SCAN relaxation (12 atoms, 72 k-points, spin-polarised, 7 steps): 79 s on 4 vCPUs (Intel Xeon).", "r²SCAN search for the lowest filling of the orbitals, 2 runs (24 atoms, 16 k-points, spin-polarised, light settings): 65 s to 3.5 min each on 8 vCPUs (Intel Xeon).", "r²SCAN search for the lowest filling of the orbitals, 4 runs (spin-polarised, light settings): from 36 s (12 atoms, 32 k-points) to 4.4 min (24 atoms, 12 k-points) on 4 vCPUs (Intel Xeon), summing to 7.2 min.", "r²SCAN single point with band energies, 2 runs (12 atoms, 256 k-points, spin-polarised): 54 s (bands at 29 k-points) and 2.9 min (bands at 102 k-points) on 4 vCPUs (Intel Xeon).", "Together these used 4.0 vCPU-hours."]}}